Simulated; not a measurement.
{"material": "ZnO with Cd on 8.33% of the cation sites, as a (0001) film at +2% biaxial strain", "wanted": "its permittivity, stiffness and piezoelectric constants", "series": ["ZnO with 4 X on cation sites, in a cell of 48 formula units, as a film at +2% strain: the element X changes", "ZnO with 4 Cd on cation sites, in a cell of 48 formula units, as a film: the strain changes", "ZnO with n Cd on cation sites, in a cell of 48 formula units, as a film at +2% strain: the number n changes"], "method": "Plane-wave PAW DFT in our DFT code, at 0 K, in a neutral periodic cell of 48 formula units, Zn44Cd4O48, with a smooth cutoff centred at 570 eV (510 in HSE06). Structures were searched with the learned potential PET-MAD, and relaxed on the forces of r²SCAN+rVV10. The cations are in one fixed quasi-random arrangement. The film is a bulk cell with no surfaces, whose plane is held at this strain from the same composition's stress-free wurtzite phase (positive is tensile). Its height is free. Values in r²SCAN, PBEsol and LDA are each relaxed again in that functional, on its own lattice. Gaps are between the last filled and the first empty level on four k-points that include Γ, after a search for lower electronic states, and HSE06's are on the r²SCAN+rVV10 structures. Optical permittivities and Born charges are by perturbation theory, on k-points that our DFT code refines. The ions' harmonic response, the stiffness and the Berry phases are by finite differences on a shifted 2×2×2 k-mesh.", "definitions": "Permittivities are relative and at fixed strain, stiffnesses are at fixed field, and piezoelectric constants are the proper ones. All are those of one domain, with no part from moving walls, hopping defects or a change of phase. Axis 3 is c, from a cation to the anion that it bonds along c, and the tensors are averaged about it. d33f = e33/C33 and e31f = e31 − e33·C13/C33 are a clamped film's, kt² = e33²/(e33² + ε₀·ε33·C33), and the sound speed is the longitudinal one at open circuit. Stiffnesses are the slopes of the stress in the strained state, and C13 is that of σ3. The effective polar frequency is that at which one vibration with all the Born charges' strength would give the ions' part of the permittivity. The shifts are means along axis 3, for a field or a strain along it, and linearity is tested only there. Coordinations are Hoppe's effective ones.", "known_errors": ["Mean errors of r²SCAN+rVV10 against measurements at room temperature, with marks that were set beforehand: undoped wurtzites' stiffness, 5% on 15 values (mark 10%); undoped wurtzites' piezoelectric constants, 17% on 6 values (mark 20%); undoped wurtzites' static permittivity, 8% on 5 values (mark 15%); d33 in wurtzite alloys other than AlScN, 57% on 4 values (mark 30%), which misses; their gain in d33, 37% on 6 changes with doping (mark 50%); wurtzites' optical permittivity, 12% on 11 values (mark 10%) and 37% on 5 changes with doping (mark 50%), which misses.", "For ZnO and its alloys alone, the sizes were off by these amounts: static permittivity +12 to +18% (2 values); constants e +9 to +43% (3 values); constants d +71 to +122% (2 values); stiffness −19 to +14% (5 values); optical permittivity +13 to +20% (7 values).", "Most alloys' measured values are films' or resonators', and laboratories differ by up to about half, so that error may not all be the method's. Strained films, GaN's piezoelectric constants and hosts other than AlN, GaN and ZnO weren't checked against measurements.", "Against denser k-meshes, in three alloys, the semilocal permittivities, stiffnesses and e33 moved by 0.2% at most, and the shears' e by under 2%.", "In 8 polar cells VASP, along our DFT code's patterns of shifts, differed on average by 12.6% in the ions' part of ε33, 1.2% in e33 and 0.3% in C33.", "In 12 nitride alloys, the standard deviation between two or three quasi-random arrangements was 0 to 8% in e33, 1 to 12% in d33f and 0 to 5% in ε33."], "doubts": ["Some of these results are doubtful; see the notes after them."], "phases": {"wurtzite": {"static_permittivity_33": {"r²SCAN+rVV10": 10.44, "r²SCAN": 10.54, "PBEsol": 11.89, "LDA": 11.1}, "static_permittivity_11": {"r²SCAN+rVV10": 9.4, "r²SCAN": 9.53, "PBEsol": 11.01, "LDA": 10.27}, "optical_permittivity_33": {"r²SCAN+rVV10": 4.58, "r²SCAN": 4.53, "PBEsol": 5.6, "LDA": 5.36}, "optical_permittivity_11": {"r²SCAN+rVV10": 4.63, "r²SCAN": 4.57, "PBEsol": 5.7, "LDA": 5.46}, "e33_C_per_m2": {"r²SCAN+rVV10": 1.69, "r²SCAN": 1.62, "PBEsol": 1.58, "LDA": 1.65}, "e31_C_per_m2": {"r²SCAN+rVV10": -0.52, "r²SCAN": -0.48, "PBEsol": -0.47, "LDA": -0.53}, "e15_C_per_m2": {"r²SCAN+rVV10": -0.45, "r²SCAN": -0.42, "PBEsol": -0.43, "LDA": -0.46}, "d33f_pm_per_V": {"r²SCAN+rVV10": 10.04, "r²SCAN": 9.59, "PBEsol": 9.42, "LDA": 8.98}, "e31f_C_per_m2": {"r²SCAN+rVV10": -1.62, "r²SCAN": -1.47, "PBEsol": -1.41, "LDA": -1.54}, "thickness_coupling_kt2_percent": {"r²SCAN+rVV10": 15.5, "r²SCAN": 14.3, "PBEsol": 12.4, "LDA": 13.1}, "C33_GPa": {"r²SCAN+rVV10": 169, "r²SCAN": 169, "PBEsol": 167, "LDA": 184}, "C11_GPa": {"r²SCAN+rVV10": 198, "r²SCAN": 196, "PBEsol": 189, "LDA": 208}, "C12_GPa": {"r²SCAN+rVV10": 123, "r²SCAN": 116, "PBEsol": 111, "LDA": 126}, "C13_GPa": {"r²SCAN+rVV10": 109, "r²SCAN": 104, "PBEsol": 100, "LDA": 113}, "C44_GPa": {"r²SCAN+rVV10": 39, "r²SCAN": 40, "PBEsol": 38, "LDA": 39}, "sound_speed_along_c_km_per_s": {"r²SCAN+rVV10": 5.87, "r²SCAN": 5.86, "PBEsol": 5.76, "LDA": 5.95}, "gap_eV": {"r²SCAN+rVV10": 1.06, "r²SCAN": 1.11, "PBEsol": 0.59, "LDA": 0.66, "HSE06": 2.37}, "lattice_constants_A": {"r²SCAN+rVV10": [3.322, 5.111], "r²SCAN": [3.332, 5.131], "PBEsol": [3.325, 5.137], "LDA": [3.282, 5.073]}, "what_explains_them_in_r²SCAN+rVV10": {"c_over_a": 1.539, "mean_u": 0.3924, "least_and_most_buckling_of_a_column_A": [0.44, 0.58], "volume_per_cation_site_A3": 24.42, "density_g_per_cm3": 5.801, "by_element": {"Zn": {"coordination": 4.0, "bond_A": 1.983, "bader_charge_e": 1.29, "born_charge_11_33_e": [2.13, 2.13], "shift_against_O_pm_per_MV_per_cm": 0.36, "shift_against_O_pm_per_percent_of_strain": 1.54}, "Cd": {"coordination": 4.0, "bond_A": 2.181, "bader_charge_e": 1.22, "born_charge_11_33_e": [2.22, 2.24], "shift_against_O_pm_per_MV_per_cm": 0.49, "shift_against_O_pm_per_percent_of_strain": 2.69}, "O": {"coordination": 3.9, "bond_A": 1.992, "bader_charge_e": -1.28, "born_charge_11_33_e": [-2.14, -2.14]}}, "mean_stress_in_the_plane_GPa": 3.9, "effective_polar_frequency_11_33_per_cm": [386, 349], "ions'_part_of_the_permittivity_33": {"linear": 5.86, "between fields of ±1 MV/cm": 5.86}, "with_the_ions_clamped": {"e33_C_per_m2": -0.61, "C33_GPa": 272}, "ions'_part_of_e33_C_per_m2": {"linear": 2.3, "between strains of ±0.5%": 2.3}}}}, "changes": {"from": "ZnO with Cd on 8.33% of the cation sites, as a (0001) film at 0% biaxial strain", "the wurtzite phase's static permittivity along c": {"r²SCAN+rVV10": 0.57, "r²SCAN": 0.55, "PBEsol": 0.49, "LDA": 0.48, "methods_agree_on_the_sign": "yes"}, "the wurtzite phase's e33, in C/m²": {"r²SCAN+rVV10": 0.32, "r²SCAN": 0.32, "PBEsol": 0.3, "LDA": 0.3, "methods_agree_on_the_sign": "yes"}, "the wurtzite phase's d33 with its plane clamped, in pm/V": {"r²SCAN+rVV10": 3.49, "r²SCAN": 3.31, "PBEsol": 3.15, "LDA": 2.96, "methods_agree_on_the_sign": "yes"}, "the wurtzite phase's thickness coupling kt², in %": {"r²SCAN+rVV10": 6.2, "r²SCAN": 5.8, "PBEsol": 5.0, "LDA": 5.1, "methods_agree_on_the_sign": "yes"}, "the wurtzite phase's C33, in GPa": {"r²SCAN+rVV10": -40, "r²SCAN": -39, "PBEsol": -37, "LDA": -41, "methods_agree_on_the_sign": "yes"}}, "r²SCAN+rVV10_structure_of_the_wurtzite_phase": {"cell_A": [[9.965, 0.0, 0.0], [0.0, 11.507, 0.0], [0.0, 0.0, 10.221]], "fractional_positions": {"Zn": "0.9991 0.0019 0.9999; 0.1654 0.2498 0.9987; 0.0016 0.1670 0.2517; 0.1617 0.4156 0.2455; 0.9954 0.0004 0.5013; 0.1617 0.2508 0.5026; 0.9997 0.1671 0.7498; 0.1620 0.4165 0.7555; 0.9983 0.5009 0.0000; 0.1646 0.7495 0.9996; 0.0022 0.6662 0.2515; 0.1624 0.9155 0.2449; 0.9948 0.4996 0.5018; 0.1608 0.7512 0.5013; 0.0004 0.6653 0.7493; 0.1628 0.9165 0.7551; 0.3326 0.9998 0.0020; 0.5008 0.2470 0.0030; 0.3303 0.1696 0.2466; 0.5025 0.4109 0.2477; 0.5053 0.2454 0.4964; 0.3305 0.1637 0.7539; 0.3314 0.5014 0.0071; 0.4981 0.7514 0.9942; 0.3301 0.6721 0.2478; 0.5010 0.9202 0.2460; 0.5034 0.7521 0.5065; 0.3293 0.6719 0.7532; 0.5015 0.9179 0.7537; 0.6682 0.0004 0.9999; 0.8338 0.2491 0.0006; 0.6693 0.1651 0.2497; 0.8369 0.4117 0.2503; 0.6725 0.9989 0.5009; 0.8336 0.2488 0.5003; 0.6695 0.1619 0.7507; 0.8376 0.4143 0.7516; 0.6690 0.4982 0.9992; 0.8371 0.7523 0.9966; 0.8368 0.9206 0.2502; 0.6751 0.4995 0.5020; 0.8356 0.7511 0.5039; 0.6701 0.6700 0.7520; 0.8355 0.9175 0.7507", "Cd": "0.3322 0.9996 0.4943; 0.4994 0.4140 0.7475; 0.3314 0.5016 0.4874; 0.6669 0.6682 0.2460", "O": "0.0004 0.0038 0.1933; 0.1645 0.2505 0.1924; 0.9988 0.1650 0.4468; 0.1479 0.4103 0.4382; 0.0003 0.0015 0.6963; 0.1669 0.2506 0.6981; 0.9997 0.1673 0.9439; 0.1662 0.4173 0.9506; 0.9975 0.5014 0.1940; 0.1641 0.7499 0.1929; 0.9978 0.6644 0.4466; 0.1488 0.9114 0.4381; 0.9997 0.4998 0.6962; 0.1636 0.7527 0.6961; 0.0004 0.6656 0.9434; 0.1654 0.9167 0.9498; 0.3307 0.0017 0.1992; 0.5012 0.2448 0.1970; 0.3311 0.1831 0.4398; 0.5178 0.4101 0.4441; 0.3312 0.9968 0.7099; 0.4999 0.2316 0.6902; 0.3329 0.1668 0.9488; 0.4979 0.4158 0.9631; 0.3335 0.5007 0.2058; 0.4863 0.7587 0.1863; 0.3335 0.6867 0.4415; 0.5167 0.9116 0.4394; 0.3173 0.5085 0.7022; 0.4998 0.7505 0.7020; 0.3314 0.6662 0.9479; 0.5006 0.9192 0.9479; 0.6692 0.0000 0.1938; 0.8353 0.2468 0.1949; 0.6710 0.1630 0.4443; 0.8346 0.4130 0.4445; 0.6683 0.9967 0.6958; 0.8328 0.2489 0.6956; 0.6673 0.1669 0.9453; 0.8347 0.4148 0.9455; 0.6699 0.4855 0.1919; 0.8493 0.7589 0.1894; 0.6686 0.6664 0.4612; 0.8344 0.9145 0.4447; 0.6820 0.5067 0.6960; 0.8364 0.7523 0.6988; 0.6679 0.6668 0.9495; 0.8340 0.9186 0.9445"}}, "notes_on_the_results": {"doubts": ["In PBEsol the wurtzite phase's gap is under 0.6 eV, where a functional's error in the gap can weigh heavily on the responses."]}, "run_times": ["one phase's search with PET-MAD, and its r²SCAN+rVV10 relaxations in our DFT code, 2 runs (96 atoms): 58 to 135 s each on 8 vCPUs (AMD EPYC).", "one phase's r²SCAN+rVV10 relaxations in our DFT code as a clamped film, with starts and steps from PET-MAD (96 atoms): 139 s on 8 vCPUs (Intel Xeon).", "r²SCAN+rVV10 relaxations and responses to fields and strains, for 1 phase, in our DFT code (96 atoms): 116 s on one H100.", "the phases relaxed again in r²SCAN, in our DFT code, with steps from PET-MAD (96 atoms): 52 s on 8 vCPUs (AMD EPYC).", "r²SCAN relaxations and responses to fields and strains, for 1 phase, in our DFT code (96 atoms): 95 s on one H100.", "the phases relaxed again in PBEsol, in our DFT code, with steps from PET-MAD (96 atoms): 96 s on 8 vCPUs (Intel Xeon).", "PBEsol relaxations and responses to fields and strains, for 1 phase, in our DFT code (96 atoms): 70 s on one H100.", "the phases relaxed again in LDA, in our DFT code, with steps from PET-MAD (96 atoms): 51 s on 8 vCPUs (AMD EPYC).", "LDA relaxations and responses to fields and strains, for 1 phase, in our DFT code (96 atoms): 62 s on one H100.", "HSE06 single points in our DFT code, with a search for lower electronic states (96 atoms): 13 s on one H100."]}